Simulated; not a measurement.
{"formula": "ZnGeAs2", "space_group": "I-42d", "property": "point defect", "of": {"defect": "interstitial H"}, "method": {"name": "HSE06 supercell at one k-point, with the atoms held where r²SCAN left them after a search in PBEsol, and corrected for its size", "program": "VASP 6.6.1, with our DFT code for the band gap and the permittivities, our DFT code for the step to the valence-band top, and pydefect 0.10.1 for the correction", "known_error": "Hydrogen's levels were 0.09 eV from measured ones on average in eight semiconductors. Any check of this hybrid's levels against measurement, here or in the notes, used r²SCAN's step from the supercell's highest filled level to the valence-band top. None was repeated with the hybrid's own step, which is used here. That step is calculated in our DFT code, and is taken to be the same in VASP."}, "notes": ["Charges from +1 to −1 were calculated, in a supercell of 48 atoms whose images lie 10.6 Å apart. There, at one k-point, VASP relaxed ten defect structures with PBEsol, and then, with r²SCAN, the best at each charge that the defect held. A relaxation stops, often at its first step in the second functional, once it is predicted to gain under 4 meV more in the first or 8 meV in the second, and that gain is counted. One that runs out of steps may have up to 50 meV left. The size correction (after Kumagai and Oba) uses a static permittivity of 15.0 to 15.5 by axis.", "Only a few of its possible places were calculated, so a lower one may have been missed. Only the nearest neighbours are listed, so longer bonds may be left out."], "caution": "The crystal's structure or ground state is in some doubt; see the notes after the results.", "structure": {"cell": {"a": 5.672, "c": 11.203}, "sites": [["Zn", "4a", 0, 0, 0], ["Ge", "4b", 0, 0, 0.5], ["As", "8d", 0.2509, 0.25, 0.125]], "relaxed_in": "r²SCAN", "starting_structure": "a measured one from the Crystallography Open Database"}, "values": {"host_band_gap_eV": 1.03, "stable_charges": [1, -1], "transition_levels": [{"charges": "+1/-1", "above_valence_band_eV": 0.81, "below_conduction_band_eV": 0.22}]}, "ground_state": {"method": "r²SCAN", "program": "our DFT code", "energy_above_hull_meV_per_atom": 0, "magnetic_order": "none"}, "notes_on_the_results": {"notes": ["VASP then ran HSE06 on three of the defect's structures and on the perfect cell, with the atoms held. Those are the states that were stable in r²SCAN or might become so, and the hybrid hasn't tested any other charge. The valence-band top is the perfect cell's highest level, moved by HSE06's own step from its k-point to the true top, and the gap of 1.0 eV is HSE06's by our DFT code. The step from the perfect cell's highest filled level to the valence-band top is 0.32 eV, by two HSE06 runs in our DFT code on r²SCAN's structures: the perfect supercell at its one k-point, and the crystal's own cell on a k-mesh. Having only one k-point shifts that level, usually downwards through the exact exchange, and counting the step from it cancels that error.", "As the Fermi level rises through the gap, the defect's charge goes from +1 to −1. (+1/−1) lies 0.81 eV above the valence-band top and 0.22 eV below the conduction-band bottom. It takes more than one electron at once (negative U), and there the charge 0 lies 0.22 eV higher by a hydrogen-like estimate.", "Counting from the valence-band top, the study from r²SCAN's energies, in the same gap, has (+1/−1) at 0.74 eV.", "At a charge of +1, it has 1 As at 1.54 Å. At a charge of −1, it has 1 Ge at 1.62 Å.", "The remaining notes are on the crystal's structure and ground state.", "Only estimates put some other structures of this formula higher, so one may still be lower. They rest partly on a stored DFT result in our DFT code's r²SCAN+rVV10, shifted by a fit to the scale of our DFT code's r²SCAN, and partly on a structure that a learned potential relaxed, and DFT didn't.", "At its size, the gap in r²SCAN is typically 20 to 40% too narrow, by our tests, and can be under half the real one."]}, "run_times": {"this_property": ["Our DFT code, r²SCAN single point (8 atoms, 75 k-points): 9 s on 4 vCPUs (AMD EPYC).", "Our DFT code, HSE06 single point with band energies (8 atoms, 75 k-points, bands at 2 k-points): 41 s on 16 vCPUs (AMD EPYC).", "Our DFT code, r²SCAN single point with band energies (8 atoms, 5×5×5 k-mesh, bands at 4 k-points): 22 s on 4 vCPUs (AMD EPYC).", "Our DFT code, r²SCAN DFPT Γ-point phonons, permittivity and Born charges with their ground state (8 atoms, 200 k-points, 4,320-point k-mesh for the field's response in a reduced basis): 29 min on 32 vCPUs (Intel Xeon).", "pydefect, finite-size charge corrections, 12 runs: 2 to 3 s each on 4 vCPUs (AMD EPYC), summing to 26 s.", "Its runs, timed or not, include those on the perfect crystal, and the semilocal search for the defect's structures."]}}